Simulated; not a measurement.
{"material": "amorphous Al₀.₆La₀.₄O₁.₅ on 4H-SiC", "family": "amorphous insulators on GaN and silicon carbide", "design": {"channel": "4H-SiC", "host": "Al", "guest": "La", "share": 0.4, "nitrogen": 0}, "what": "one periodic stack of amorphous Al₀.₆La₀.₄O₁.₅ and 4H-SiC(0001), with two interfaces", "formula": "Al24La16C120H24O72Si120", "method": "Quenched from the melt with the learned potential PET-MAD, and partly relaxed in r²SCAN with the channel's inner planes held. The barriers use this stack's line-up, HSE06 edges for the channel, and dielectric-dependent PBE0 edges for the vibrating glass. The channel is two mirrored halves, whose backs are capped with hydrogen and face each other across a gap.", "check_against_measurements": {"summary": "Barriers for holes were compared with 18 photoemission values from three groups, mostly of simple oxides on GaN. A change of insulator within one group's values was 0.63 eV off, against 1.03 eV for predicting no change, but among the metal oxides alone it was hardly better than predicting no change. Barriers for electrons failed the same check (1.6 eV off, no better than no change), and oxynitrides, the interface's own dipole and the other properties are unchecked.", "properties": {"barrier for holes": {"bar": "missed, with an error in a change of 0.63 eV, where 0.5 was allowed and predicting no change gives 1.03", "least_change_taken_as_resolved": "0.65 eV"}}, "failed": {"barrier for electrons": "an error in a change of 1.63 eV, against a bar of 0.50 and 1.60 for predicting no change"}}, "known_limit": "Against 12 measured cases on GaN and SiC, ten of this method's conduction edges were within about 0.8 eV, as often high as low. MgO's was about 3 eV too low, and that of an oxide of Al and Ti 1.5 eV too high. So a change in the barrier for electrons between insulators was no better than predicting none.", "caveats": ["By our own rule, a cell is partly crystallised if its cations' strongest Bragg peak is over half a perfect crystal's. Glassy ones have 0.15 to 0.4 of it, and some lie between.", "The hybrid's gaps of these glasses can miss those of real films by about 2 eV either way. Silica's is 9.9 eV against a measured 8.9 (Afanas'ev and Stesmans, 2000), and MgO's barriers on GaN are 2.3 eV for holes and 0.1 for electrons, against a measured 1.2 and 2.8 (Supardan and colleagues, 2019)."], "against_photoemission": "This very pair wasn't compared. In the check's Al₂O₃ on 4H-SiC, the insulator's conduction edge over the channel's valence edge is 0.82 eV below one group's measured value, and the barrier for holes is 0.71 eV above one group's measured value. This design may miss by another amount.", "quench_ps": 13.8, "partly_crystallised": false, "strongest_bragg_peak_of_the_cations": 0.24, "barriers_ev": {"electrons": 1.263, "holes": 1.924}, "r2scan_gap_at_one_k_point_ev": 2.968, "largest_force_left_ev_angstrom": 0.167, "structure_from_learned_potential": {"lattice_angstrom": [[9.228, 5.328, 0.0], [-9.228, 5.328, 0.0], [0.0, 0.0, 45.616]], "sites_fractional": [["Si", 0.996, 0.4971, 0.6002], ["Si", 0.1649, 0.8353, 0.6026], ["Si", 0.9986, 0.9996, 0.5983], ["Si", 0.1697, 0.3362, 0.5977], ["Si", 0.331, 0.6696, 0.5998], ["Si", 0.3325, 0.1711, 0.6017], ["Si", 0.5018, 0.5051, 0.601], ["Si", 0.6702, 0.841, 0.6007], ["Si", 0.5067, 0.0058, 0.6021], ["Si", 0.6671, 0.338, 0.6014], ["Si", 0.8378, 0.6693, 0.6005], ["Si", 0.8394, 0.1699, 0.5987], ["C", 0.1633, 0.6684, 0.5877], ["C", 0.3356, 0.0027, 0.5893], ["C", 0.1664, 0.1675, 0.5862], ["C", 0.3359, 0.5039, 0.586], ["C", 0.5008, 0.8367, 0.5875], ["C", 0.4997, 0.3363, 0.5878], ["C", 0.67, 0.6712, 0.5884], ["C", 0.8344, 0.0019, 0.5854], ["C", 0.6704, 0.1717, 0.5874], ["C", 0.8329, 0.5022, 0.5864], ["C", 0.0011, 0.8344, 0.5865], ["C", 0.0036, 0.3365, 0.5859], ["Si", 0.1657, 0.6673, 0.5458], ["Si", 0.3338, 0.0003, 0.5465], ["Si", 0.1669, 0.1667, 0.5449], ["Si", 0.334, 0.5007, 0.545], ["Si", 0.5001, 0.8342, 0.5458], ["Si", 0.4998, 0.3337, 0.546], ["Si", 0.6672, 0.6673, 0.5459], ["Si", 0.8331, 0.9999, 0.5447], ["Si", 0.6668, 0.1675, 0.5457], ["Si", 0.8331, 0.5004, 0.5453], ["Si", 0.0002, 0.8329, 0.5452], ["Si", 0.0005, 0.334, 0.5448], ["C", 0.1667, 0.5, 0.5319], ["C", 0.3333, 0.8333, 0.5319], ["C", 0.1667, 1.0, 0.5319], ["C", 0.3333, 0.3333, 0.5319], ["C", 0.5, 0.6667, 0.5319], ["C", 0.5, 0.1667, 0.5319], ["C", 0.6667, 0.5, 0.5319], ["C", 0.8333, 0.8333, 0.5319], ["C", 0.6667, 1.0, 0.5319], ["C", 0.8333, 0.3333, 0.5319], ["C", 0.0, 0.6667, 0.5319], ["C", 0.0, 0.1667, 0.5319], ["Si", 0.1667, 0.5, 0.4904], ["Si", 0.3333, 0.8333, 0.4904], ["Si", 0.1667, 1.0, 0.4904], ["Si", 0.3333, 0.3333, 0.4904], ["Si", 0.5, 0.6667, 0.4904], ["Si", 0.5, 0.1667, 0.4904], ["Si", 0.6667, 0.5, 0.4904], ["Si", 0.8333, 0.8333, 0.4904], ["Si", 0.6667, 1.0, 0.4904], ["Si", 0.8333, 0.3333, 0.4904], ["Si", 0.0, 0.6667, 0.4904], ["Si", 0.0, 0.1667, 0.4904], ["C", 0.1667, 0.6667, 0.4765], ["C", 0.3333, 0.0, 0.4765], ["C", 0.1667, 0.1667, 0.4765], ["C", 0.3333, 0.5, 0.4765], ["C", 0.5, 0.8333, 0.4765], ["C", 0.5, 0.3333, 0.4765], ["C", 0.6667, 0.6667, 0.4765], ["C", 0.8333, 0.0, 0.4765], ["C", 0.6667, 0.1667, 0.4765], ["C", 0.8333, 0.5, 0.4765], ["C", 0.0, 0.8333, 0.4765], ["C", 0.0, 0.3333, 0.4765], ["Si", 0.1667, 0.6667, 0.4352], ["Si", 0.3333, 0.0, 0.4352], ["Si", 0.1667, 0.1667, 0.4352], ["Si", 0.3333, 0.5, 0.4352], ["Si", 0.5, 0.8333, 0.4352], ["Si", 0.5, 0.3333, 0.4352], ["Si", 0.6667, 0.6667, 0.4352], ["Si", 0.8333, 0.0, 0.4352], ["Si", 0.6667, 0.1667, 0.4352], ["Si", 0.8333, 0.5, 0.4352], ["Si", 0.0, 0.8333, 0.4352], ["Si", 0.0, 0.3333, 0.4352], ["C", 1.0, 0.5, 0.4215], ["C", 0.1667, 0.8333, 0.4215], ["C", 0.0, 0.0, 0.4215], ["C", 0.1667, 0.3333, 0.4215], ["C", 0.3333, 0.6667, 0.4215], ["C", 0.3333, 0.1667, 0.4215], ["C", 0.5, 0.5, 0.4215], ["C", 0.6667, 0.8333, 0.4215], ["C", 0.5, 1.0, 0.4215], ["C", 0.6667, 0.3333, 0.4215], ["C", 0.8333, 0.6667, 0.4215], ["C", 0.8333, 0.1667, 0.4215], ["Si", 1.0, 0.5, 0.38], ["Si", 0.1667, 0.8333, 0.38], ["Si", 0.0, 0.0, 0.38], ["Si", 0.1667, 0.3333, 0.38], ["Si", 0.3333, 0.6667, 0.38], ["Si", 0.3333, 0.1667, 0.38], ["Si", 0.5, 0.5, 0.38], ["Si", 0.6667, 0.8333, 0.38], ["Si", 0.5, 1.0, 0.38], ["Si", 0.6667, 0.3333, 0.38], ["Si", 0.8333, 0.6667, 0.38], ["Si", 0.8333, 0.1667, 0.38], ["C", 0.1667, 0.6667, 0.3661], ["C", 0.3333, 0.0, 0.3661], ["C", 0.1667, 0.1667, 0.3661], ["C", 0.3333, 0.5, 0.3661], ["C", 0.5, 0.8333, 0.3661], ["C", 0.5, 0.3333, 0.3661], ["C", 0.6667, 0.6667, 0.3661], ["C", 0.8333, 0.0, 0.3661], ["C", 0.6667, 0.1667, 0.3661], ["C", 0.8333, 0.5, 0.3661], ["C", 0.0, 0.8333, 0.3661], ["C", 0.0, 0.3333, 0.3661], ["H", 0.1667, 0.6667, 0.3427], ["H", 0.3333, 0.0, 0.3427], ["H", 0.1667, 0.1667, 0.3427], ["H", 0.3333, 0.5, 0.3427], ["H", 0.5, 0.8333, 0.3427], ["H", 0.5, 0.3333, 0.3427], ["H", 0.6667, 0.6667, 0.3427], ["H", 0.8333, 0.0, 0.3427], ["H", 0.6667, 0.1667, 0.3427], ["H", 0.8333, 0.5, 0.3427], ["H", 0.0, 0.8333, 0.3427], ["H", 0.0, 0.3333, 0.3427], ["Si", 0.9965, 0.4985, 0.999], ["Si", 0.1654, 0.834, 0.0005], ["Si", 0.0019, 0.0046, 0.0023], ["Si", 0.165, 0.333, 0.9996], ["Si", 0.3326, 0.6689, 0.0003], ["Si", 0.3344, 0.167, 0.0001], ["Si", 0.4949, 0.5005, 0.9987], ["Si", 0.6664, 0.833, 0.0006], ["Si", 0.5011, 0.0015, 0.9992], ["Si", 0.6649, 0.3378, 0.9987], ["Si", 0.831, 0.6671, 0.0023], ["Si", 0.8306, 0.1651, 0.0002], ["C", 0.1642, 0.6667, 0.0132], ["C", 0.3339, 0.9998, 0.013], ["C", 0.1684, 0.1689, 0.0144], ["C", 0.3304, 0.5004, 0.0134], ["C", 0.5001, 0.835, 0.0139], ["C", 0.4983, 0.3356, 0.013], ["C", 0.6625, 0.6648, 0.0138], ["C", 0.8334, 0.0004, 0.0142], ["C", 0.6657, 0.1698, 0.0132], ["C", 0.8324, 0.5006, 0.0138], ["C", 1.0, 0.8358, 0.0146], ["C", 0.9982, 0.3326, 0.0129], ["Si", 0.1661, 0.6665, 0.055], ["Si", 0.3338, 1.0, 0.055], ["Si", 0.1672, 0.1674, 0.0556], ["Si", 0.3329, 0.4999, 0.055], ["Si", 0.5, 0.8338, 0.0552], ["Si", 0.4998, 0.334, 0.0548], ["Si", 0.6652, 0.6659, 0.0554], ["Si", 0.8333, 0.0002, 0.0556], ["Si", 0.6664, 0.1674, 0.0549], ["Si", 0.8331, 0.4995, 0.0552], ["Si", 0.0003, 0.8338, 0.0559], ["Si", 0.9997, 0.3333, 0.0549], ["C", 0.1667, 0.5, 0.0689], ["C", 0.3333, 0.8333, 0.0689], ["C", 0.1667, 1.0, 0.0689], ["C", 0.3333, 0.3333, 0.0689], ["C", 0.5, 0.6667, 0.0689], ["C", 0.5, 0.1667, 0.0689], ["C", 0.6667, 0.5, 0.0689], ["C", 0.8333, 0.8333, 0.0689], ["C", 0.6667, 1.0, 0.0689], ["C", 0.8333, 0.3333, 0.0689], ["C", 0.0, 0.6667, 0.0689], ["C", 0.0, 0.1667, 0.0689], ["Si", 0.1667, 0.5, 0.1104], ["Si", 0.3333, 0.8333, 0.1104], ["Si", 0.1667, 1.0, 0.1104], ["Si", 0.3333, 0.3333, 0.1104], ["Si", 0.5, 0.6667, 0.1104], ["Si", 0.5, 0.1667, 0.1104], ["Si", 0.6667, 0.5, 0.1104], ["Si", 0.8333, 0.8333, 0.1104], ["Si", 0.6667, 1.0, 0.1104], ["Si", 0.8333, 0.3333, 0.1104], ["Si", 0.0, 0.6667, 0.1104], ["Si", 0.0, 0.1667, 0.1104], ["C", 0.1667, 0.6667, 0.1242], ["C", 0.3333, 0.0, 0.1242], ["C", 0.1667, 0.1667, 0.1242], ["C", 0.3333, 0.5, 0.1242], ["C", 0.5, 0.8333, 0.1242], ["C", 0.5, 0.3333, 0.1242], ["C", 0.6667, 0.6667, 0.1242], ["C", 0.8333, 0.0, 0.1242], ["C", 0.6667, 0.1667, 0.1242], ["C", 0.8333, 0.5, 0.1242], ["C", 0.0, 0.8333, 0.1242], ["C", 0.0, 0.3333, 0.1242], ["Si", 0.1667, 0.6667, 0.1656], ["Si", 0.3333, 0.0, 0.1656], ["Si", 0.1667, 0.1667, 0.1656], ["Si", 0.3333, 0.5, 0.1656], ["Si", 0.5, 0.8333, 0.1656], ["Si", 0.5, 0.3333, 0.1656], ["Si", 0.6667, 0.6667, 0.1656], ["Si", 0.8333, 0.0, 0.1656], ["Si", 0.6667, 0.1667, 0.1656], ["Si", 0.8333, 0.5, 0.1656], ["Si", 0.0, 0.8333, 0.1656], ["Si", 0.0, 0.3333, 0.1656], ["C", 1.0, 0.5, 0.1793], ["C", 0.1667, 0.8333, 0.1793], ["C", 0.0, 0.0, 0.1793], ["C", 0.1667, 0.3333, 0.1793], ["C", 0.3333, 0.6667, 0.1793], ["C", 0.3333, 0.1667, 0.1793], ["C", 0.5, 0.5, 0.1793], ["C", 0.6667, 0.8333, 0.1793], ["C", 0.5, 1.0, 0.1793], ["C", 0.6667, 0.3333, 0.1793], ["C", 0.8333, 0.6667, 0.1793], ["C", 0.8333, 0.1667, 0.1793], ["Si", 1.0, 0.5, 0.2208], ["Si", 0.1667, 0.8333, 0.2208], ["Si", 0.0, 0.0, 0.2208], ["Si", 0.1667, 0.3333, 0.2208], ["Si", 0.3333, 0.6667, 0.2208], ["Si", 0.3333, 0.1667, 0.2208], ["Si", 0.5, 0.5, 0.2208], ["Si", 0.6667, 0.8333, 0.2208], ["Si", 0.5, 1.0, 0.2208], ["Si", 0.6667, 0.3333, 0.2208], ["Si", 0.8333, 0.6667, 0.2208], ["Si", 0.8333, 0.1667, 0.2208], ["C", 0.1667, 0.6667, 0.2346], ["C", 0.3333, 0.0, 0.2346], ["C", 0.1667, 0.1667, 0.2346], ["C", 0.3333, 0.5, 0.2346], ["C", 0.5, 0.8333, 0.2346], ["C", 0.5, 0.3333, 0.2346], ["C", 0.6667, 0.6667, 0.2346], ["C", 0.8333, 0.0, 0.2346], ["C", 0.6667, 0.1667, 0.2346], ["C", 0.8333, 0.5, 0.2346], ["C", 0.0, 0.8333, 0.2346], ["C", 0.0, 0.3333, 0.2346], ["H", 0.1667, 0.6667, 0.2581], ["H", 0.3333, 0.0, 0.2581], ["H", 0.1667, 0.1667, 0.2581], ["H", 0.3333, 0.5, 0.2581], ["H", 0.5, 0.8333, 0.2581], ["H", 0.5, 0.3333, 0.2581], ["H", 0.6667, 0.6667, 0.2581], ["H", 0.8333, 0.0, 0.2581], ["H", 0.6667, 0.1667, 0.2581], ["H", 0.8333, 0.5, 0.2581], ["H", 0.0, 0.8333, 0.2581], ["H", 0.0, 0.3333, 0.2581], ["La", 0.1422, 0.6565, 0.926], ["La", 0.8465, 0.5745, 0.7942], ["O", 0.6736, 0.3588, 0.6369], ["O", 0.9917, 0.4869, 0.7951], ["La", 0.2237, 0.566, 0.8143], ["O", 0.4898, 0.519, 0.6372], ["O", 0.1527, 0.3708, 0.7745], ["O", 0.4118, 0.6395, 0.7617], ["Al", 0.9924, 0.8386, 0.9518], ["Al", 0.0145, 0.8599, 0.6588], ["La", 0.4536, 0.7784, 0.8773], ["O", 0.3703, 0.2912, 0.7847], ["La", 0.6614, 0.8081, 0.7613], ["Al", 0.3066, 0.9497, 0.8276], ["Al", 0.831, 0.497, 0.6532], ["O", 0.02, 0.009, 0.9646], ["O", 0.1651, 0.5558, 0.7323], ["O", 0.4504, 0.0947, 0.8102], ["La", 0.4996, 0.3229, 0.7386], ["O", 0.9167, 0.5196, 0.9014], ["O", 0.8367, 0.5132, 0.6913], ["O", 0.6704, 0.8421, 0.9649], ["O", 0.925, 0.8976, 0.8285], ["O", 0.3397, 0.8047, 0.8327], ["Al", 0.6904, 0.029, 0.6572], ["O", 0.5262, 0.3858, 0.8359], ["O", 0.848, 0.3246, 0.7364], ["O", 0.9546, 0.7962, 0.9158], ["O", 0.2707, 0.013, 0.8612], ["O", 0.514, 0.0029, 0.963], ["O", 0.9888, 0.4899, 0.9633], ["O", 0.9706, 0.6401, 0.7374], ["Al", 0.4976, 0.2709, 0.8054], ["O", 0.1795, 0.3382, 0.6349], ["O", 0.258, 0.0292, 0.7331], ["O", 0.2923, 0.3412, 0.7281], ["O", 0.854, 0.1649, 0.6343], ["O", 0.4862, 0.5097, 0.9625], ["O", 0.3295, 0.8595, 0.9058], ["Al", 0.7243, 0.156, 0.7179], ["O", 0.1514, 0.0213, 0.6791], ["La", 0.3747, 0.0152, 0.68], ["Al", 0.2272, 0.6118, 0.6953], ["Al", 0.6566, 0.4214, 0.8641], ["O", 0.6656, 0.6041, 0.725], ["O", 0.3579, 0.5652, 0.6856], ["O", 0.2627, 0.7891, 0.6989], ["La", 0.1725, 0.3394, 0.8779], ["O", 0.5324, 0.0187, 0.6381], ["O", 0.7462, 0.9854, 0.7979], ["La", 0.8004, 0.3128, 0.9294], ["La", 0.6902, 0.5914, 0.9227], ["O", 0.2132, 0.1545, 0.912], ["O", 0.0541, 0.2039, 0.6795], ["Al", 0.1781, 0.1723, 0.9484], ["O", 0.6049, 0.3247, 0.897], ["O", 0.8091, 0.4597, 0.8434], ["O", 0.0533, 0.463, 0.6852], ["Al", 0.2711, 0.4788, 0.7463], ["La", 0.0388, 0.942, 0.8749], ["Al", 0.1485, 0.1534, 0.6545], ["La", 0.3986, 0.0939, 0.9117], ["O", 0.673, 0.0359, 0.912], ["O", 0.1493, 0.8376, 0.6384], ["O", 0.6986, 0.9289, 0.859], ["O", 0.6688, 0.5919, 0.871], ["O", 0.6134, 0.9115, 0.688], ["O", 0.8554, 0.6698, 0.6376], ["Al", 0.3999, 0.5867, 0.9404], ["O", 0.8932, 0.7993, 0.6898], ["O", 0.6638, 0.352, 0.9632], ["O", 0.1473, 0.8332, 0.9642], ["O", 0.9657, 0.0977, 0.8876], ["O", 0.0658, 0.0938, 0.7794], ["O", 0.5524, 0.147, 0.7169], ["Al", 0.9619, 0.2933, 0.6654], ["O", 0.9647, 0.4661, 0.6356], ["O", 0.318, 0.652, 0.6352], ["O", 0.111, 0.5164, 0.8602], ["Al", 0.1993, 0.2574, 0.7945], ["O", 0.0038, 0.9962, 0.6346], ["La", 0.0853, 0.0996, 0.7242], ["O", 0.5438, 0.6858, 0.9159], ["Al", 0.7972, 0.0795, 0.882], ["O", 0.8406, 0.6864, 0.9666], ["O", 0.3242, 0.1611, 0.9641], ["O", 0.8141, 0.1437, 0.9643], ["Al", 0.6593, 0.9836, 0.9486], ["O", 0.6406, 0.6983, 0.8146], ["Al", 0.3258, 0.5047, 0.6495], ["La", 0.6242, 0.7153, 0.6791], ["O", 0.3143, 0.1779, 0.6372], ["O", 0.2588, 0.523, 0.9143], ["Al", 0.9675, 0.4846, 0.7188], ["O", 0.7845, 0.1925, 0.6812], ["O", 0.6456, 0.3628, 0.7805], ["O", 0.3907, 0.5592, 0.8515], ["O", 0.1652, 0.3156, 0.9637], ["Al", 0.9296, 0.4464, 0.8671], ["Al", 0.0131, 0.9241, 0.7944], ["Al", 0.7518, 0.882, 0.8266], ["O", 0.3328, 0.6693, 0.9645], ["Al", 0.8433, 0.654, 0.7145], ["O", 0.1564, 0.2905, 0.8292], ["Al", 0.5485, 0.565, 0.8411], ["La", 0.8835, 0.2274, 0.7811], ["O", 0.8853, 0.8035, 0.769], ["La", 0.2195, 0.8221, 0.7502], ["O", 0.8536, 0.2629, 0.8765], ["O", 0.1507, 0.8774, 0.8007], ["O", 0.6849, 0.8689, 0.6362], ["O", 0.7824, 0.0554, 0.7399]]}, "structure_after_r2scan": {"lattice_angstrom": [[9.228, 5.328, 0.0], [-9.228, 5.328, 0.0], [0.0, 0.0, 45.616]], "sites_fractional": [["Si", 0.9971, 0.4989, 0.6002], ["Si", 0.1643, 0.8308, 0.602], ["Si", 0.9978, 0.9958, 0.599], ["Si", 0.1642, 0.3316, 0.5986], ["Si", 0.3313, 0.6675, 0.6001], ["Si", 0.3313, 0.1687, 0.6021], ["Si", 0.4991, 0.5012, 0.6013], ["Si", 0.669, 0.8372, 0.6009], ["Si", 0.504, 0.0026, 0.6017], ["Si", 0.6659, 0.3345, 0.6007], ["Si", 0.8355, 0.6655, 0.6004], ["Si", 0.837, 0.1682, 0.5992], ["C", 0.1651, 0.6668, 0.5871], ["C", 0.3339, 0.0006, 0.5891], ["C", 0.1644, 0.1648, 0.5866], ["C", 0.3328, 0.4997, 0.5864], ["C", 0.5003, 0.8342, 0.5874], ["C", 0.4982, 0.3338, 0.5878], ["C", 0.6678, 0.6678, 0.5885], ["C", 0.834, 0.0, 0.586], ["C", 0.6684, 0.1682, 0.5871], ["C", 0.8319, 0.5001, 0.5859], ["C", 0.9996, 0.8313, 0.5864], ["C", 0.0006, 0.3347, 0.5861], ["Si", 0.1661, 0.6669, 0.5457], ["Si", 0.3335, 1.0, 0.5465], ["Si", 0.1663, 0.1662, 0.5453], ["Si", 0.3333, 0.4998, 0.5453], ["Si", 0.5, 0.8336, 0.5458], ["Si", 0.4994, 0.3333, 0.546], ["Si", 0.6668, 0.6667, 0.546], ["Si", 0.8333, 0.9997, 0.5451], ["Si", 0.6667, 0.1669, 0.5457], ["Si", 0.833, 0.5002, 0.5453], ["Si", 0.9999, 0.8324, 0.5453], ["Si", 1.0, 0.3336, 0.5451], ["C", 0.1667, 0.5, 0.5319], ["C", 0.3333, 0.8333, 0.5319], ["C", 0.1667, 1.0, 0.5319], ["C", 0.3333, 0.3333, 0.5319], ["C", 0.5, 0.6667, 0.5319], ["C", 0.5, 0.1667, 0.5319], ["C", 0.6667, 0.5, 0.5319], ["C", 0.8333, 0.8333, 0.5319], ["C", 0.6667, 1.0, 0.5319], ["C", 0.8333, 0.3333, 0.5319], ["C", 0.0, 0.6667, 0.5319], ["C", 0.0, 0.1667, 0.5319], ["Si", 0.1667, 0.5, 0.4904], ["Si", 0.3333, 0.8333, 0.4904], ["Si", 0.1667, 1.0, 0.4904], ["Si", 0.3333, 0.3333, 0.4904], ["Si", 0.5, 0.6667, 0.4904], ["Si", 0.5, 0.1667, 0.4904], ["Si", 0.6667, 0.5, 0.4904], ["Si", 0.8333, 0.8333, 0.4904], ["Si", 0.6667, 1.0, 0.4904], ["Si", 0.8333, 0.3333, 0.4904], ["Si", 0.0, 0.6667, 0.4904], ["Si", 0.0, 0.1667, 0.4904], ["C", 0.1667, 0.6667, 0.4765], ["C", 0.3333, 0.0, 0.4765], ["C", 0.1667, 0.1667, 0.4765], ["C", 0.3333, 0.5, 0.4765], ["C", 0.5, 0.8333, 0.4765], ["C", 0.5, 0.3333, 0.4765], ["C", 0.6667, 0.6667, 0.4765], ["C", 0.8333, 0.0, 0.4765], ["C", 0.6667, 0.1667, 0.4765], ["C", 0.8333, 0.5, 0.4765], ["C", 0.0, 0.8333, 0.4765], ["C", 0.0, 0.3333, 0.4765], ["Si", 0.1667, 0.6667, 0.4352], ["Si", 0.3333, 0.0, 0.4352], ["Si", 0.1667, 0.1667, 0.4352], ["Si", 0.3333, 0.5, 0.4352], ["Si", 0.5, 0.8333, 0.4352], ["Si", 0.5, 0.3333, 0.4352], ["Si", 0.6667, 0.6667, 0.4352], ["Si", 0.8333, 0.0, 0.4352], ["Si", 0.6667, 0.1667, 0.4352], ["Si", 0.8333, 0.5, 0.4352], ["Si", 0.0, 0.8333, 0.4352], ["Si", 0.0, 0.3333, 0.4352], ["C", 1.0, 0.5, 0.4215], ["C", 0.1667, 0.8333, 0.4215], ["C", 0.0, 0.0, 0.4215], ["C", 0.1667, 0.3333, 0.4215], ["C", 0.3333, 0.6667, 0.4215], ["C", 0.3333, 0.1667, 0.4215], ["C", 0.5, 0.5, 0.4215], ["C", 0.6667, 0.8333, 0.4215], ["C", 0.5, 1.0, 0.4215], ["C", 0.6667, 0.3333, 0.4215], ["C", 0.8333, 0.6667, 0.4215], ["C", 0.8333, 0.1667, 0.4215], ["Si", 1.0, 0.5, 0.38], ["Si", 0.1667, 0.8333, 0.38], ["Si", 0.0, 0.0, 0.38], ["Si", 0.1667, 0.3333, 0.38], ["Si", 0.3333, 0.6667, 0.38], ["Si", 0.3333, 0.1667, 0.38], ["Si", 0.5, 0.5, 0.38], ["Si", 0.6667, 0.8333, 0.38], ["Si", 0.5, 1.0, 0.38], ["Si", 0.6667, 0.3333, 0.38], ["Si", 0.8333, 0.6667, 0.38], ["Si", 0.8333, 0.1667, 0.38], ["C", 0.1667, 0.6667, 0.3661], ["C", 0.3333, 0.0, 0.3661], ["C", 0.1667, 0.1667, 0.3661], ["C", 0.3333, 0.5, 0.3661], ["C", 0.5, 0.8333, 0.3661], ["C", 0.5, 0.3333, 0.3661], ["C", 0.6667, 0.6667, 0.3661], ["C", 0.8333, 0.0, 0.3661], ["C", 0.6667, 0.1667, 0.3661], ["C", 0.8333, 0.5, 0.3661], ["C", 0.0, 0.8333, 0.3661], ["C", 0.0, 0.3333, 0.3661], ["H", 0.1667, 0.6667, 0.3427], ["H", 0.3333, 0.0, 0.3427], ["H", 0.1667, 0.1667, 0.3427], ["H", 0.3333, 0.5, 0.3427], ["H", 0.5, 0.8333, 0.3427], ["H", 0.5, 0.3333, 0.3427], ["H", 0.6667, 0.6667, 0.3427], ["H", 0.8333, 0.0, 0.3427], ["H", 0.6667, 0.1667, 0.3427], ["H", 0.8333, 0.5, 0.3427], ["H", 0.0, 0.8333, 0.3427], ["H", 0.0, 0.3333, 0.3427], ["Si", 0.9972, 0.4966, 0.999], ["Si", 0.1666, 0.8323, 0.0008], ["Si", 0.0027, 0.0022, 0.0018], ["Si", 0.1661, 0.3307, 0.9996], ["Si", 0.3336, 0.666, 0.0004], ["Si", 0.3346, 0.1645, 0.0005], ["Si", 0.4954, 0.4969, 0.9994], ["Si", 0.666, 0.83, 0.0009], ["Si", 0.5016, 0.0, 0.9997], ["Si", 0.6663, 0.336, 0.9984], ["Si", 0.8329, 0.6672, 0.0016], ["Si", 0.8309, 0.1624, 0.0007], ["C", 0.1654, 0.6647, 0.0132], ["C", 0.3344, 0.9982, 0.0135], ["C", 0.1683, 0.1666, 0.0145], ["C", 0.3311, 0.4981, 0.0138], ["C", 0.5001, 0.833, 0.0141], ["C", 0.4995, 0.3329, 0.0132], ["C", 0.6638, 0.6629, 0.0138], ["C", 0.8342, 0.9979, 0.0143], ["C", 0.6666, 0.1685, 0.0135], ["C", 0.8332, 0.5002, 0.0135], ["C", 0.0006, 0.8343, 0.0146], ["C", 0.999, 0.3307, 0.013], ["Si", 0.1662, 0.6661, 0.0549], ["Si", 0.3339, 0.9996, 0.0551], ["Si", 0.167, 0.1669, 0.0555], ["Si", 0.3328, 0.4993, 0.055], ["Si", 0.4999, 0.8333, 0.0552], ["Si", 0.5001, 0.3334, 0.0548], ["Si", 0.6655, 0.6655, 0.0552], ["Si", 0.8336, 0.9997, 0.0555], ["Si", 0.6665, 0.1674, 0.0548], ["Si", 0.8331, 0.4996, 0.0549], ["Si", 0.0001, 0.8336, 0.0557], ["Si", 0.9998, 0.3329, 0.0548], ["C", 0.1667, 0.5, 0.0689], ["C", 0.3333, 0.8333, 0.0689], ["C", 0.1667, 1.0, 0.0689], ["C", 0.3333, 0.3333, 0.0689], ["C", 0.5, 0.6667, 0.0689], ["C", 0.5, 0.1667, 0.0689], ["C", 0.6667, 0.5, 0.0689], ["C", 0.8333, 0.8333, 0.0689], ["C", 0.6667, 1.0, 0.0689], ["C", 0.8333, 0.3333, 0.0689], ["C", 0.0, 0.6667, 0.0689], ["C", 0.0, 0.1667, 0.0689], ["Si", 0.1667, 0.5, 0.1104], ["Si", 0.3333, 0.8333, 0.1104], ["Si", 0.1667, 1.0, 0.1104], ["Si", 0.3333, 0.3333, 0.1104], ["Si", 0.5, 0.6667, 0.1104], ["Si", 0.5, 0.1667, 0.1104], ["Si", 0.6667, 0.5, 0.1104], ["Si", 0.8333, 0.8333, 0.1104], ["Si", 0.6667, 1.0, 0.1104], ["Si", 0.8333, 0.3333, 0.1104], ["Si", 0.0, 0.6667, 0.1104], ["Si", 0.0, 0.1667, 0.1104], ["C", 0.1667, 0.6667, 0.1242], ["C", 0.3333, 0.0, 0.1242], ["C", 0.1667, 0.1667, 0.1242], ["C", 0.3333, 0.5, 0.1242], ["C", 0.5, 0.8333, 0.1242], ["C", 0.5, 0.3333, 0.1242], ["C", 0.6667, 0.6667, 0.1242], ["C", 0.8333, 0.0, 0.1242], ["C", 0.6667, 0.1667, 0.1242], ["C", 0.8333, 0.5, 0.1242], ["C", 0.0, 0.8333, 0.1242], ["C", 0.0, 0.3333, 0.1242], ["Si", 0.1667, 0.6667, 0.1656], ["Si", 0.3333, 0.0, 0.1656], ["Si", 0.1667, 0.1667, 0.1656], ["Si", 0.3333, 0.5, 0.1656], ["Si", 0.5, 0.8333, 0.1656], ["Si", 0.5, 0.3333, 0.1656], ["Si", 0.6667, 0.6667, 0.1656], ["Si", 0.8333, 0.0, 0.1656], ["Si", 0.6667, 0.1667, 0.1656], ["Si", 0.8333, 0.5, 0.1656], ["Si", 0.0, 0.8333, 0.1656], ["Si", 0.0, 0.3333, 0.1656], ["C", 1.0, 0.5, 0.1793], ["C", 0.1667, 0.8333, 0.1793], ["C", 0.0, 0.0, 0.1793], ["C", 0.1667, 0.3333, 0.1793], ["C", 0.3333, 0.6667, 0.1793], ["C", 0.3333, 0.1667, 0.1793], ["C", 0.5, 0.5, 0.1793], ["C", 0.6667, 0.8333, 0.1793], ["C", 0.5, 1.0, 0.1793], ["C", 0.6667, 0.3333, 0.1793], ["C", 0.8333, 0.6667, 0.1793], ["C", 0.8333, 0.1667, 0.1793], ["Si", 1.0, 0.5, 0.2208], ["Si", 0.1667, 0.8333, 0.2208], ["Si", 0.0, 0.0, 0.2208], ["Si", 0.1667, 0.3333, 0.2208], ["Si", 0.3333, 0.6667, 0.2208], ["Si", 0.3333, 0.1667, 0.2208], ["Si", 0.5, 0.5, 0.2208], ["Si", 0.6667, 0.8333, 0.2208], ["Si", 0.5, 1.0, 0.2208], ["Si", 0.6667, 0.3333, 0.2208], ["Si", 0.8333, 0.6667, 0.2208], ["Si", 0.8333, 0.1667, 0.2208], ["C", 0.1667, 0.6667, 0.2346], ["C", 0.3333, 0.0, 0.2346], ["C", 0.1667, 0.1667, 0.2346], ["C", 0.3333, 0.5, 0.2346], ["C", 0.5, 0.8333, 0.2346], ["C", 0.5, 0.3333, 0.2346], ["C", 0.6667, 0.6667, 0.2346], ["C", 0.8333, 0.0, 0.2346], ["C", 0.6667, 0.1667, 0.2346], ["C", 0.8333, 0.5, 0.2346], ["C", 0.0, 0.8333, 0.2346], ["C", 0.0, 0.3333, 0.2346], ["H", 0.1667, 0.6667, 0.2581], ["H", 0.3333, 0.0, 0.2581], ["H", 0.1667, 0.1667, 0.2581], ["H", 0.3333, 0.5, 0.2581], ["H", 0.5, 0.8333, 0.2581], ["H", 0.5, 0.3333, 0.2581], ["H", 0.6667, 0.6667, 0.2581], ["H", 0.8333, 0.0, 0.2581], ["H", 0.6667, 0.1667, 0.2581], ["H", 0.8333, 0.5, 0.2581], ["H", 0.0, 0.8333, 0.2581], ["H", 0.0, 0.3333, 0.2581], ["La", 0.1451, 0.6579, 0.9265], ["La", 0.8339, 0.5546, 0.7956], ["O", 0.6733, 0.3503, 0.636], ["O", 0.056, 0.5912, 0.7923], ["La", 0.2493, 0.5852, 0.8151], ["O", 0.4835, 0.5117, 0.6375], ["O", 0.1399, 0.3441, 0.7877], ["O", 0.3823, 0.5963, 0.7652], ["Al", 0.9995, 0.8388, 0.9503], ["Al", 0.0068, 0.8369, 0.6582], ["La", 0.4706, 0.7709, 0.8807], ["O", 0.349, 0.2417, 0.7901], ["La", 0.6304, 0.7484, 0.7637], ["Al", 0.3382, 0.9559, 0.8316], ["Al", 0.8282, 0.4864, 0.6524], ["O", 0.0237, 0.0066, 0.9641], ["O", 0.1225, 0.4813, 0.736], ["O", 0.4947, 0.0941, 0.8155], ["La", 0.446, 0.2399, 0.7421], ["O", 0.934, 0.5008, 0.8988], ["O", 0.807, 0.4758, 0.6902], ["O", 0.6667, 0.8359, 0.9653], ["O", 0.9206, 0.8462, 0.8283], ["O", 0.3647, 0.8065, 0.8374], ["Al", 0.6756, 0.0074, 0.6563], ["O", 0.5259, 0.3627, 0.8383], ["O", 0.8186, 0.2588, 0.7379], ["O", 0.9902, 0.7955, 0.9142], ["O", 0.3027, 0.0111, 0.8662], ["O", 0.5154, 0.0018, 0.9636], ["O", 0.9889, 0.4867, 0.9633], ["O", 0.922, 0.5716, 0.738], ["Al", 0.5001, 0.2526, 0.8077], ["O", 0.1668, 0.3319, 0.6356], ["O", 0.2387, 0.999, 0.7368], ["O", 0.2522, 0.2886, 0.7355], ["O", 0.8453, 0.1601, 0.6351], ["O", 0.4849, 0.4994, 0.9633], ["O", 0.3505, 0.849, 0.9092], ["Al", 0.6931, 0.09, 0.7185], ["O", 0.1514, 0.9902, 0.6796], ["La", 0.3561, 0.9421, 0.6817], ["Al", 0.1956, 0.5509, 0.7006], ["Al", 0.6623, 0.3977, 0.8649], ["O", 0.6606, 0.6092, 0.7246], ["O", 0.337, 0.5309, 0.6862], ["O", 0.2242, 0.726, 0.7038], ["La", 0.1748, 0.3247, 0.8795], ["O", 0.526, 0.0092, 0.6376], ["O", 0.7344, 0.9369, 0.7997], ["La", 0.8117, 0.3046, 0.9293], ["La", 0.6887, 0.5685, 0.9242], ["O", 0.2404, 0.1712, 0.9121], ["O", 0.0574, 0.1744, 0.6813], ["Al", 0.1821, 0.1711, 0.9478], ["O", 0.6183, 0.3111, 0.899], ["O", 0.8055, 0.422, 0.8422], ["O", 0.0212, 0.417, 0.6867], ["Al", 0.2348, 0.4246, 0.7541], ["La", 0.0659, 0.9545, 0.8721], ["Al", 0.1528, 0.1272, 0.6567], ["La", 0.4087, 0.0849, 0.9149], ["O", 0.6731, 0.0187, 0.9124], ["O", 0.147, 0.8235, 0.6378], ["O", 0.7239, 0.906, 0.8616], ["O", 0.6739, 0.5682, 0.8721], ["O", 0.5725, 0.8836, 0.6862], ["O", 0.8509, 0.6635, 0.6376], ["Al", 0.3963, 0.5727, 0.941], ["O", 0.8931, 0.7744, 0.6905], ["O", 0.6684, 0.3477, 0.9626], ["O", 0.1507, 0.8316, 0.9647], ["O", 0.9735, 0.0786, 0.8971], ["O", 0.0397, 0.068, 0.7821], ["O", 0.5273, 0.0906, 0.7173], ["Al", 0.9543, 0.2491, 0.6682], ["O", 0.9756, 0.4859, 0.6354], ["O", 0.3242, 0.6528, 0.6356], ["O", 0.1009, 0.4679, 0.853], ["Al", 0.1825, 0.2138, 0.8021], ["O", 0.0038, 0.9842, 0.6354], ["La", 0.0574, 0.0392, 0.7256], ["O", 0.545, 0.6608, 0.9169], ["Al", 0.8099, 0.0565, 0.8856], ["O", 0.8449, 0.6905, 0.9658], ["O", 0.3236, 0.1562, 0.9648], ["O", 0.8133, 0.1377, 0.9648], ["Al", 0.6577, 0.9777, 0.9495], ["O", 0.6376, 0.6614, 0.8154], ["Al", 0.3158, 0.4955, 0.649], ["La", 0.6072, 0.6957, 0.6795], ["O", 0.3142, 0.1749, 0.6375], ["O", 0.2597, 0.5205, 0.914], ["Al", 0.9266, 0.4236, 0.72], ["O", 0.7803, 0.1398, 0.6842], ["O", 0.6287, 0.348, 0.7796], ["O", 0.3897, 0.5371, 0.8529], ["O", 0.1692, 0.314, 0.9637], ["Al", 0.9309, 0.4144, 0.8655], ["Al", 0.0304, 0.9093, 0.7968], ["Al", 0.7549, 0.843, 0.8287], ["O", 0.3346, 0.6618, 0.9647], ["Al", 0.8232, 0.618, 0.7134], ["O", 0.1434, 0.1783, 0.8391], ["Al", 0.5456, 0.5367, 0.8439], ["La", 0.8583, 0.1583, 0.7815], ["O", 0.938, 0.7882, 0.7677], ["La", 0.1593, 0.7602, 0.7545], ["O", 0.8636, 0.2367, 0.8776], ["O", 0.1888, 0.9081, 0.8065], ["O", 0.6832, 0.8596, 0.6367], ["O", 0.7444, 0.9843, 0.7411]]}, "definitions": "The barrier for holes is the channel's valence edge less the insulator's, and that for electrons is the insulator's conduction edge less the channel's. By our own rule, the glass's valence edge passes over one filled level for every 20 anions, which in oxides usually puts it 0.2 to 0.7 eV under the highest, and with nitrogen can put it further. Its conduction edge passes over up to as many empty levels that are spread over fewer than ten atoms.", "run_times": ["r²SCAN and HSE06 on the channel's crystal (8 atoms): 8 s on 16 vCPUs (Intel Xeon).", "melt, quench and vibrations of the glass with PET-MAD, 6 runs (105 atoms): 1,071 to 1,302 s each on 4 vCPUs (Intel Xeon).", "r²SCAN relaxation of the glass in the DFT code, 6 runs (105 atoms): 210 to 512 s each on 16 vCPUs (AMD EPYC, Intel Xeon).", "levels of the glass in the DFT code, once with HSE06 and twice with dielectric-dependent PBE0, 6 runs (105 atoms): 208 to 375 s each on 16 vCPUs (AMD EPYC).", "melt and quench of the insulator on the channel with PET-MAD, 10 runs (280 atoms): 1,265 to 1,733 s each on 16 vCPUs (AMD EPYC).", "r²SCAN relaxation of the stack in the DFT code, 10 runs (376 atoms): 306 to 637 s each on 16 vCPUs (Intel Xeon)."]}